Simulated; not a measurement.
{"formula": "TlLuMnSe3", "space_group": "Cmcm", "property": "magnetic ground state among collinear orders", "method": {"name": "r²SCAN+rVV10", "program": "dft", "known_error": "On insulators without a U in our tests, it told rightly whether a magnet has a net moment or is an antiferromagnet in 124 of 135, missed measured ordered moments by 0.4 μB on average, and gave an order to 9 of 22 that really have none. Its competing phases and elements may have used any of our builds. Put on one zero, their energies agreed within 0.13 meV per atom in nine of ten, but about one magnetic run in fifty ended in another state."}, "notes": ["The moments are spins alone, and a site's is that within a sphere whose radius is about 0.4 of its atom's shortest bond.", "The values with spin–orbit coupling rest on a further run, with no atom moved and the spins started along c. All the others leave it out.", "Without a U, the gap in r²SCAN+rVV10 of a compound with moments on an open d shell can be several times too narrow."], "caution": "Some of these results are doubtful; see the notes after them.", "values": {"magnetic_order": "antiferromagnetic", "kind_of_order_is_decided_in_this_method": true, "net_moment_μB_per_formula_unit": 0.0, "site_moments_μB": {"Mn": [4.08, -4.08]}, "with_spin_orbit": {"sizes_of_spin_moments_μB": {"Mn": 4.08}}, "without_it_on_the_same_k_points": {"sizes_of_spin_moments_μB": {"Mn": 4.08}}, "list_of_orders": [{"order": "the ground state's order (spins opposed in all of the Mn–Mn pairs at 4.08 Å, none at 5.57 Å and half at 7.42 Å)", "energy_meV_per_magnetic_atom": -85}, {"order": "spins opposed in all of the Mn–Mn pairs at 4.08 Å, half at 5.57 Å and half at 7.42 Å", "energy_meV_per_magnetic_atom": -73}, {"order": "spins opposed in all of the Mn–Mn pairs at 4.08 Å, all at 5.57 Å and half at 7.42 Å", "energy_meV_per_magnetic_atom": -60}, {"order": "spins opposed in none of the Mn–Mn pairs at 4.08 Å, all at 5.57 Å and all at 7.42 Å", "energy_meV_per_magnetic_atom": -47}, {"order": "parallel spins", "energy_meV_per_magnetic_atom": 0}]}, "structure": {"cell": {"a": 4.049, "b": 14.303, "c": 10.777}, "sites": [["Tl", "4c", 0, 0.2551, 0.25], ["Lu", "4a", 0, 0, 0], ["Mn", "4c", 0, 0.5456, 0.25], ["Se", "4c", 0, 0.939, 0.25], ["Se", "8f", 0, 0.3689, 0.5509]], "relaxed_in": "r²SCAN+rVV10", "starting_structure": "a calculated one from the Open Quantum Materials Database"}, "ground_state": {"method": "r²SCAN+rVV10", "program": "dft", "energy_above_hull_meV_per_atom": 31}, "notes_on_the_results": {"notes": ["By their coarse meshes of k-points, the list's energies can be several meV off.", "Spins are opposed in all of the Mn–Mn pairs at 4.05 Å and in none at 5.54 Å. The spins form alternating (110) layers, 3.9 Å apart.", "This is the lowest state found from nine collinear starts. The list's distances and energies, per Mn, are from rougher runs with fewer k-points, on the structure relaxed from parallel spins. With the two compared states relaxed and with the full k-points, this state lies 89 meV per Mn below parallel spins. The list leaves out further states, from −46 up."]}}